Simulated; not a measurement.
{"formula": "C6H4Br2S3", "space_group": "P2_1/c", "property": "spin–orbit splittings at the band edges", "method": {"name": "r²SCAN with spin–orbit coupling", "program": "dft", "known_error": "In our tests on 11 semiconductors with no atom heavier than tellurium, r²SCAN's split-off energies were typically 5% under the measured ones (in Carrier and Wei, arXiv:cond-mat/0403409), while its gaps are usually too narrow, and its spin splittings have had only one test against measurement (Sakano et al., arXiv:1205.3005)."}, "notes": ["The bands, and so the gap, were made self-consistent with spin–orbit coupling, with no atom moved.", "The crystal has an inversion, which with time reversal keeps every level twofold, so no band's spins are split.", "Coordinates of k are in the reciprocal axes of the conventional cell.", "The remaining notes are on the crystal's structure and ground state.", "In a crystal of molecules, the gap in r²SCAN+rVV10 was typically 35 to 45% narrower than by G₀W₀ in our tests."], "values": {"r²SCAN_gap_without_the_coupling_eV": 3.07, "r²SCAN_gap_with_the_coupling_eV": 3.07, "valence_top_at": "near k = (0.5, 0.48, 0)", "conduction_bottom_at": "near k = (0, 0.25, 0)", "valence_spin_splitting_meV": 0, "valence_spin_splitting_coefficient_α_eV_Å": 0, "conduction_spin_splitting_meV": 0, "conduction_spin_splitting_coefficient_α_eV_Å": 0}, "structure": {"cell": {"a": 13.021, "b": 5.078, "c": 16.497, "beta": 123.68}, "sites": [["C", "4e", 0.0186, 0.2493, 0.1378], ["C", "4e", 0.0991, 0.2431, 0.0982], ["C", "4e", 0.2174, 0.0635, 0.31], ["C", "4e", 0.256, 0.5766, 0.7557], ["C", "4e", 0.2856, 0.5104, 0.9063], ["C", "4e", 0.35, 0.7496, 0.8139], ["H", "4e", 0.0362, 0.5698, 0.3797], ["H", "4e", 0.0444, 0.5829, 0.8929], ["H", "4e", 0.0412, 0.2635, 0.5185], ["H", "4e", 0.1572, 0.0819, 0.6203], ["S", "4e", 0.1052, 0.1904, 0.7675], ["S", "4e", 0.194, 0.5496, 0.6309], ["S", "4e", 0.393, 0.7515, 0.4326], ["Br", "4e", 0.2808, 0.1488, 0.5065], ["Br", "4e", 0.4253, 0.5153, 0.2749]], "relaxed_in": "r²SCAN+rVV10", "starting_structure": "a measured one from the Crystallography Open Database"}, "ground_state": {"method": "r²SCAN+rVV10", "program": "dft", "energy_above_hull_meV_per_atom": 226, "magnetic_order": "none"}, "notes_on_the_results": {"notes": ["Without the coupling, neither edge is a threefold level that lies clear of the other bands, so no split-off energy is given."]}, "run_times": {"this_property": ["r²SCAN single point, 2 runs (60 atoms): 14 s (12 k-points) and 26 s (48 k-points) on 16 vCPUs (Intel Xeon).", "r²SCAN single point with band energies, 5 runs (60 atoms, 12 k-points): from 8 s (bands at 10 k-points) to 74 s (bands at 49 k-points) on 16 vCPUs, summing to 2.7 min.", "r²SCAN+SOC single point with band energies (60 atoms, 12 k-points, with a search for the band edges over many further k-points): 25 s on 16 vCPUs (AMD EPYC).", "Together these used 60 vCPU-minutes."]}}